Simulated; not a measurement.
{"formula": "Fe4Rh5Pd2", "space_group": "C2/m", "property": "plasma frequency and Fermi velocity", "method": {"name": "r²SCAN", "program": "The DFT code and BoltzTraP2 26.3.1", "known_error": "In our tests on 28 metals, its plasma frequencies missed the measured ones by 13% in the median and were mostly too high, most of all in the magnets Fe and FeSn, at 1.7 and 2.6 times the measured."}, "notes": ["BoltzTraP2 interpolated the bands from 7755 irreducible k-points. The sums over the Fermi surface are at 300 K, without spin–orbit coupling. The plasma frequency is Drude's, unscreened. All electrons are taken to have one mean free path λ, which isn't calculated. Correlations that make electrons heavier are left out.", "These are the figures of the magnetic order that is given, and can change much with that order.", "The remaining notes are on the crystal's structure and ground state.", "r²SCAN puts the magnetic metals Cr, Fe and Co too low in energy beside many of their compounds, so one that has been made can seem unstable, most of all where that element is among its competing phases.", "r²SCAN can give a metal moments that are too large, or that the real one lacks, and can choose the wrong order."], "caution": "The crystal's structure or ground state is in some doubt; see the notes after the results.", "values": {"plasma_frequency_eV": 4.51, "rms_fermi_velocity_1e5_m_per_s": 4.2, "resistivity_times_mean_free_path_1e-16_ohm_m2": 13.8, "lowest_plasma_frequency_eV": 4.31, "highest_plasma_frequency_eV": 4.67, "resistivity_times_mean_free_path_along_best_axis_1e-16_ohm_m2": 12.8, "resistivity_times_mean_free_path_along_worst_axis_1e-16_ohm_m2": 14.8, "spin_polarisation_of_current_percent": 62}, "structure": {"cell": {"a": 14.025, "b": 4.157, "c": 5.22, "beta": 93.16}, "sites": [["Fe", "4i", 0.1816, 0, 0.9224], ["Fe", "4i", 0.4614, 0, 0.2699], ["Rh", "2a", 0, 0, 0], ["Rh", "4i", 0.2804, 0, 0.3415], ["Rh", "4i", 0.3615, 0, 0.839], ["Pd", "4i", 0.0949, 0, 0.4817]], "relaxed_in": "r²SCAN", "starting_structure": "a calculated one from the Alexandria database"}, "ground_state": {"method": "r²SCAN", "program": "dft", "energy_above_hull_meV_per_atom": 85, "magnetic_order": "ferromagnetic"}, "notes_on_the_results": {"notes": ["The plasma frequency is 4.67 eV at 20° from the normal to the ab plane, 4.53 along [10−1] and 4.31 along b, with a root mean square of 4.51.", "The resistivity times λ is 12.8 × 10⁻¹⁶ Ω m² at 27° from [101], 14.1 along b and 14.8 at 22° from [10−1], with a harmonic mean of 13.8.", "The mean plasma frequency is 4.06 eV for the majority spin and 1.95 eV for the minority spin, which add in squares. In these sums the two spins have 0.11 and 0.50 states per eV and atom, with root-mean-square velocities of 8.79 and 2.02 × 10⁵ m/s. With one relaxation time, the current's spin polarisation is 62%, in favour of the majority spin.", "The remaining notes are on the crystal's structure and ground state.", "The ground state leaves out spin–orbit coupling, which is strong on Rh, and can change or remove the moments, and with them the order and any gap."]}, "run_times": {"this_property": ["r²SCAN single point with band energies, 41 runs (11 atoms, 648 k-points, spin-polarised): from 29 s (bands at 341 k-points) to 1.7 min (bands at 337 k-points) on 16 vCPUs, summing to 41 min.", "BoltzTraP2, band interpolation and Boltzmann transport, 4 runs (11 atoms): from 21 s (14 bands, 148 irreducible k-points) to 91 s (15 bands, 2,731 irreducible k-points) on 4 vCPUs (AMD EPYC), summing to 2.8 min.", "BoltzTraP2, band interpolation and Boltzmann transport (11 atoms, 15 bands, 7,755 irreducible k-points): 3.3 min on 32 vCPUs (AMD EPYC).", "Together these used 13 vCPU-hours."]}}